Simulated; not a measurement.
{"formula": "Fe2BP3O12", "space_group": "P6_3/m", "property": "vacancy", "of": {"defect": "P vacancy", "charge": 0}, "method": {"name": "r²SCAN+U (U = 2.5 eV on Fe) supercell, relaxed in a fixed cell", "program": "dft", "known_error": ""}, "notes": ["It is in an antiferromagnetic supercell of 108 atoms that repeats every 11.0 Å.", "No start put an electron or a hole on a chosen atom, so a lower state in which one is trapped may have been missed.", "In the compound the chemical potential of P is at most its element's, and wherever it is lower, the vacancy costs less by as much.", "Only the neutral defect was calculated, though in a crystal with a gap a charged one may cost less.", "The remaining notes are on the crystal's structure and ground state.", "In our tests on oxides, the gap in r²SCAN with a U missed measured ones by 0.5 eV on average, and was about as often too wide as too narrow.", "r²SCAN+U can choose the wrong magnetic order, or give one to a crystal that really has none."], "values": {"formation_energy_with_its_atom_put_in_its_element_eV": 11.01, "the_same_with_no_atom_moved_eV": 16.31, "element_as": "black P (space group Cmce; measured enthalpies usually start from red P or else from white P, which lies higher)", "change_of_net_moment_muB": 1.0}, "structure": {"cell": {"a": 8.037, "c": 7.44}, "sites": [["Fe", "4f", "1/3", "2/3", 0.0485], ["B", "2a", 0, 0, 0.25], ["P", "6h", 0.3601, 0.0452, 0.25], ["O", "6h", 0.0577, 0.1903, 0.25], ["O", "6h", 0.1251, 0.5219, 0.25], ["O", "12i", 0.1629, 0.7298, 0.5798]], "relaxed_in": "r²SCAN+U (U = 2.5 eV on Fe)", "starting_structure": "a measured one from the Crystallography Open Database"}, "ground_state": {"method": "r²SCAN+U", "program": "dft", "energy_above_hull_meV_per_atom": 0, "magnetic_order": "antiferromagnetic"}, "notes_on_the_results": {"notes": ["Relaxing moves the nearest atoms: 4 O by between 0.54 Å inwards and 1.80 Å outwards. That counts only the distance from the site, and the whole move is up to 2.33 Å. The distances that shorten by 0.4 Å or more, to under 3.6 Å, are 1 B–O from 3.96 to 1.42 Å, 2 O–O from 2.53 to 1.34 Å, 1 Fe–O from 3.87 to 2.91 Å, 1 Fe–O from 4.58 to 3.09 Å, 1 B–B from 3.72 to 2.67 Å, 1 Fe–O from 3.66 to 3.20 Å and 21 more, which may include new bonds. One further B atom moves by 0.8 Å.", "The crystal's gap in r²SCAN+U is 2.99 eV, and the vacancy leaves 2.0 electrons in it, about 0.3 eV above the valence band, and 1.0 empty states in it, about 2.0 eV above the valence band, and 2.0 empty states in it, about 2.5 eV above the valence band. Further empty levels lie down to about 0.2 eV under the conduction band, and further filled levels lie up to about 0.2 eV above the valence band.", "A learned potential (PET-OMat) gave DFT its first guess. It also pushed the atoms around this vacancy to look for other minima, and the lowest that it reached in that way led DFT to the form that counts. Such a search can miss a still lower one. Nine further starting structures for DFT had a new bond or two between the vacancy's anions, or one anion moved into the empty site. Those gave no clearly lower form. Also relaxed: the same site from a starting structure with bonded anions, 0.63 eV higher (its largest move is O's 2.16 Å, its shortest new contact is O–O at 1.20 Å and its highest filled level lies about 0.4 eV above the valence band); the same site from a starting structure with bonded anions, 1.80 eV higher (its largest move is O's 1.13 Å, its shortest new contact is O–O at 1.30 Å and its highest filled level lies about 1.5 eV above the valence band); the same site from a starting structure with an anion in the empty site, 1.92 eV higher (its largest move is O's 1.69 Å, its shortest new contact is O–O at 1.34 Å and its highest filled level lies about 1.7 eV above the valence band); the same site from the undistorted crystal, 2.09 eV higher; the same site from a starting structure with bonded anions, 2.45 eV higher; the same site from a starting structure with bonded anions, 3.47 eV higher; the same site from a starting structure with bonded anions, 3.71 eV higher; the same site from a starting structure with an anion in the empty site, 4.16 eV higher."]}, "run_times": {"this_property": ["The learned potential PET-OMat, relaxations of a supercell with a vacancy (107 atoms, 1 defect position): 4.6 min on 16 vCPUs (AMD EPYC).", "r²SCAN+U relaxation in a fixed cell, 12 runs (9 k-points, spin-polarised): from 1.9 min (107 atoms, 10 steps) to 17 min (107 atoms, 24 steps) on 16 vCPUs, summing to 78 min.", "r²SCAN+U single point, 4 runs (spin-polarised): from 11 s (36 atoms, 3×3×3 k-mesh) to 3.7 min (107 atoms, 3×3×3 k-mesh) on 16 vCPUs, summing to 5.8 min.", "Together these used 24 vCPU-hours.", "Its runs, timed or not, include those on the perfect crystal, but not any shared ones behind its element's energy."]}}